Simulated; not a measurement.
{"formula": "Cs2LiInF6", "space_group": "Fm-3m", "property": "effective masses", "method": {"name": "r²SCAN without spin–orbit coupling or phonons, as the bare bands' conductivity masses, averaged over each edge's carriers at 300 K", "program": "The DFT code and BoltzTraP2 26.3.1", "known_error": "We have no test on bands as narrow as its holes', whose masses depend strongly on the functional, and whose real carriers often hop as small polarons, while in our tests the electrons' masses of 12 semiconductors were 8% off HSE06's."}, "notes": ["The distance to the next band is the least at one k-point, among the states within 0.1 eV of the edge.", "Spin–orbit coupling on its heavy atoms can change the masses markedly.", "Coordinates of k are in the reciprocal axes of the conventional cell.", "The remaining notes are on the crystal's structure and ground state.", "The gap of a halide in r²SCAN is typically 25 to 35% too narrow, by our tests."], "caution": "Some of these results are doubtful; see the notes after them.", "structure": {"cell": {"a": 8.688}, "sites": [["Cs", "8c", 0.25, 0.25, 0.25], ["Li", "4a", 0, 0, 0], ["In", "4b", 0.5, 0.5, 0.5], ["F", "24e", 0.2578, 0, 0]], "relaxed_in": "r²SCAN", "starting_structure": "a calculated one from the Materials Project"}, "values": {"electron_mass_mₑ": 0.7, "electron_density_of_states_mass_mₑ": 0.69, "effective_density_of_conduction_states_at_300_K_per_cm3": 1.4e+19, "conduction_bottom_at": "Γ", "distance_to_the_next_conduction_band_eV": 2.95, "hole_mass_mₑ": 5.0, "hole_density_of_states_mass_mₑ": 25, "effective_density_of_valence_states_at_300_K_per_cm3": 3.2e+21, "valence_top_at": "near k = (0.44, 0.44, 0.05)", "distance_to_the_next_valence_band_eV": 0.0}, "ground_state": {"method": "r²SCAN", "program": "dft", "energy_above_hull_meV_per_atom": 24, "magnetic_order": "none"}, "notes_on_the_results": {"notes": ["With spin–orbit coupling the valence top is at Γ, so the holes' masses may differ from these."]}, "run_times": {"this_property": ["r²SCAN single point with band energies, 3 runs (10 atoms, 4×4×4 k-mesh): from 5 s (bands at 1 k-point) to 16 s (bands at 120 k-points) on 4 vCPUs (Intel Xeon), summing to 28 s.", "r²SCAN single point with band energies, 3 runs (10 atoms, 4×4×4 k-mesh): from 5 s (bands at 253 k-points) to 7 s (bands at 320 k-points) on 16 vCPUs, summing to 17 s.", "BoltzTraP2, band interpolation and Boltzmann transport (10 atoms, 12 bands, 357 irreducible k-points): 9 s on 4 vCPUs (AMD EPYC).", "Together these used 7.0 vCPU-minutes."]}}